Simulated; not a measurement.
{"formula": "CeCr(AsO4)2", "space_group": "P-3", "property": "relaxed structure and formation energy", "method": {"name": "r²SCAN+U (U = 1 eV on Ce and 1 eV on Cr)", "program": "our DFT code", "known_error": "On oxides and halides of Ce and uranium in our tests, it missed measured formation enthalpies by 0.04 eV per atom on average."}, "notes": ["A learned potential took the relaxation's first steps, and DFT finished it. No distortion of lower symmetry was looked for, except any that an order of spins or orbitals brings, so the crystal may be unstable against one.", "The hull is built from a list of measured and predicted phases of these elements, in the same method. Most of those were relaxed by a learned potential and then loosely by DFT, which in a few left the potential's cell as it was.", "The energies of the metals with a U, and of O₂, F₂ and Cl₂, each have a shift that is fitted to measured formation enthalpies.", "A label such as O1 counts that element's sites, in the structure's order.", "The formation energy is relative to Ce's fitted energy, Cr's fitted energy, black As (not its usual form) and O₂'s fitted energy.", "In our tests on oxides, the gap in r²SCAN with a U missed measured ones by 0.5 eV on average, and was about as often too wide as too narrow.", "r²SCAN+U can choose the wrong magnetic order, or give one to a crystal that really has none.", "With a U, an order of the d orbitals can distort a crystal far more than it really does."], "caution": "Some of these results are doubtful; see the notes after them.", "values": {"formation_energy_eV_per_atom": -2.185, "energy_above_hull_meV_per_atom": 75, "band_gap_eV": 2.08, "gap_is_direct": true, "least_direct_gap_eV": 2.08, "density_g_per_cm3": 5.1, "volume_Å3_per_atom": 12.74, "magnetic_order": "ferromagnetic", "kind_of_order_is_decided_in_this_method": false, "net_moment_μB_per_formula_unit": 4.0, "dimensions_of_bonding": 3, "is_polar": false, "nearest_neighbours_Å": {"As–O": 1.68, "Cr–O": 1.96, "Ce–O": 2.65}, "neighbours": {"Ce": "12 O (6 at 2.65 and 6 at 2.92 Å) [CeO₁₂ cuboctahedron]", "Cr": "6 O at 1.96 Å [CrO₆ octahedron, angles 82 to 98°]", "As": "4 O (1 at 1.68 and 3 at 1.69 Å) [AsO₄ tetrahedron, angles 105 to 114°]", "O1": "1 As at 1.68 Å and 3 Ce at 2.92 Å", "O2": "1 As at 1.69 Å, 1 Cr at 1.96 Å (As–O–Cr 136°) and 1 Ce at 2.65 Å"}, "shortest_distances_of_other_pairs_Å": {"Ce–Cr": 3.46}, "lowest_mixture_of_other_formulas": [{"formula": "CeAsO4", "space_group": "P2_1/c", "share_of_atoms": 0.5, "formation_energy_eV_per_atom": -2.683, "structure_is_from": "the Materials Project"}, {"formula": "CrAsO4", "space_group": "Pbcn", "share_of_atoms": 0.5, "formation_energy_eV_per_atom": -1.836, "structure_is_from": "our own calculations"}], "energy_above_that_mixture_meV_per_atom": 75}, "structure": {"cell": {"a": 5.051, "c": 6.92}, "sites": [["Ce", "1a", 0, 0, 0], ["Cr", "1b", 0, 0, 0.5], ["As", "2d", "1/3", "2/3", 0.2528], ["O", "2d", "1/3", "2/3", 0.0105], ["O", "6g", 0.0485, 0.3162, 0.3159]], "relaxed_in": "r²SCAN+U (U = 1 eV on Ce and 1 eV on Cr)", "before_relaxation": {"source": "a calculated one from the Alexandria database", "space_group": "P-3m1", "cell": {"a": 5.423, "c": 6.772}, "sites": [["Ce", "1a", 0, 0, 0], ["Cr", "1b", 0, 0, 0.5], ["As", "2d", "1/3", "2/3", 0.2304], ["O", "2d", "1/3", "2/3", 0.9803], ["O", "6i", 0.158, 0.842, 0.3017]]}}, "repeats": [{"of": "relaxation and ground state", "report": ["VASP relaxed CeCr(AsO₄)₂ again in r²SCAN+U, from our DFT code's structure and magnetic order, with VASP's own PAW files. Our DFT code's values are in brackets.", "It has space group P-3, with a = 5.055 Å (5.051 Å), c = 6.922 Å (6.920 Å), and no atom shifted by more than 0.002 Å within the cell.", "Formation energy: −2.163 eV per atom (−2.185).", "Volume: 12.76 Å³ per atom (12.74).", "Gap: 2.06 eV (2.08).", "Net moment: 4.00 μB per formula unit (4.00).", "Largest site moment: 2.42 μB (2.42).", "VASP's U acts within its atomic spheres, on other orbitals than our DFT code's, so the codes differ more than they would without a U. VASP's fitted energies for Ce, Cr and O were matched to our DFT code's results, so the formation energies agree partly by construction.", "In the repeat of the ground state's state, each element's largest moment in μB is Ce 0.98 (0.98) and Cr 2.42 (2.42).", "The repeat ended in the magnetic order that it was started in.", "VASP can't search for the lowest filling of the d and f orbitals, so it was started from the one that our DFT code found, and kept that. Started from free atoms instead, it finds another filling, with a gap of about 2.0 eV, 3 meV per atom higher."], "run_times": {"this_calculation": ["The learned potential PET-OMat, finite-difference Hessian to precondition DFT's relaxation (12 atoms): 12 s on 4 vCPUs (Intel Xeon)."]}}], "notes_on_the_results": {"notes": ["Another state ties with parallel spins, which are shown by convention.", "The crystal's relaxation moved far from the starting structure.", "The crystal's relaxation began in space group P-3m1 with 12 atoms in the primitive cell, and didn't keep that symmetry.", "Through its 12 O, Ce shares faces with 2 Cr, and edges with 6 Ce and 6 As. Through its 6 O, Cr shares faces with 2 Ce, and corners with 6 As. Through its 4 O, As shares edges with 3 Ce, and corners with 3 Cr.", "Another structure of this formula, one from Alexandria in space group P-3m1, lies 21 meV per atom above the crystal.", "The magnetic order is undecided, since the lowest states are too close to rank with confidence.", "Occupations of the f and d shells' natural orbitals, out of 1 for each spin, with U = 1 eV on Ce and 1 eV on Cr: Ce, majority 1.00, 0.03 × 2, 0.01 × 4 and minority 0.02 × 2, 0.01 × 3, 0.00 × 2; Cr, majority 0.98, 0.97 × 2, 0.29 × 2 and minority 0.23 × 2, 0.09, 0.08 × 2.", "The electrons with a U may settle in several states, and this is the lowest that a search found in this cell. The orbitals with a U have less symmetry than the starting structure, and the atoms were free to follow. The moment on Ce is the spin alone, without the orbital moment, which opposes the spin and is usually larger.", "The band gap is direct, at M. Both edges of the gap belong to the majority spin. The valence bands are as high at L, to within 0.01 eV."]}, "run_times": {"relaxation_and_ground_state": ["The learned potential PET-OMat, first guess at the structure, which DFT may not use (12 atoms): 13 s on 4 vCPUs (AMD EPYC).", "Our DFT code, r²SCAN+U single point, 12 runs: from 10 s (12 atoms, 36 k-points, spin-polarised, light settings) to 83 s (24 atoms, 36 k-points, spin-polarised, light settings) on 4 vCPUs (Intel Xeon), summing to 9.2 min.", "Our DFT code, r²SCAN+U single point, 9 runs (spin-polarised): from 21 s (12 atoms, 288 k-points) to 1.8 min (24 atoms, 144 k-points) on 16 vCPUs, summing to 6.2 min.", "Our DFT code, r²SCAN+U search for the lowest filling of the orbitals, 3 runs (12 atoms, 18 k-points, spin-polarised, light settings): 24 s to 2.9 min each on 4 vCPUs (Intel Xeon), summing to 4.0 min.", "Our DFT code, r²SCAN+U relaxation, 5 runs (spin-polarised): from 25 s (12 atoms, 72 k-points, 2 steps) to 8.9 min (24 atoms, 32 k-points, 18 steps) on 16 vCPUs (Intel Xeon), summing to 13 min.", "Our DFT code, r²SCAN+U single point with band energies, 2 runs (12 atoms, 288 k-points, spin-polarised): 29 s (bands at 70 k-points) and 35 s (bands at 46 k-points) on 16 vCPUs (Intel Xeon).", "Together these used 6.3 vCPU-hours."]}}